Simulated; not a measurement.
{"material": "Cd on ZnO(000-1)", "family": "contacts to zinc oxide and gallium oxide", "design": {"semiconductor": "ZnO", "face": "(000-1)", "contact": "Cd"}, "name": "Cd on ZnO(000-1)", "semiconductor": "ZnO", "semiconductor_face": "(000-1)", "contact": "Cd", "contact_structure": "hcp", "contact_space_group": "P6_3/mmc", "spin": "none, so any magnetic order is left out", "terminating_element": null, "segregated_element": null, "method": "Periodic cells of alternating semiconductor and contact, each with two interfaces and its own orientation of the contact, which takes the strain. The learned potential PET-MAD chose each cell's endings and arrangement. Our DFT code then relaxed all but the semiconductor's middle in r²SCAN (PAW, 480 eV). A barrier joins r²SCAN's Fermi level to the bulk's HSE06 band edges through the electrostatic potential in that middle, with spin–orbit coupling in the valence edge. It is the named face's, and the interface energy is the mean of that face's and the opposite one's. The interface energy is against the bulk semiconductor and the strained contact, whose strain energy is the learned potential's, at the chemical potentials given, which are in the middle of any range that is left free, and against the pure element for any added atoms. That with no reservoir has each cell at the potentials that favour it least, of those that the two crystals allow. A relaxation has settled once its forces are under 0.12 eV/Å and the next step promises under 0.03 eV, or once they are under 0.35 eV/Å and two steps have gained under 0.03 eV.", "check_against_measurements": {"summary": "This method failed its comparison with measurements on such contacts. Against published electron barriers of 28 contacts on ZnO and β-Ga₂O₃, it was 0.57 eV off (root mean square), and 0.28 eV too low on average. The difference between two contacts was 0.75 eV off, which is worse than the 0.25 eV of predicting none, as it makes barriers vary with the metal far more than measured ones do. Compounds and interface energies are unchecked. That comparison came before the search was made to favour stoichiometric faces, and a rerun of most of its cases was still worse than predicting none. The calculated gaps of ZnO and β-Ga₂O₃ are only 2.50 and 4.19 eV, against a measured 3.35 (as quoted in Allen's thesis, University of Canterbury, 2008) and 4.88 (as quoted by Mock et al., Physical Review B 96, 245205, 2017), so hole barriers are probably too low. So these values are this method's, and aren't known to be a real contact's.", "properties": {}}, "notes": ["on this polar face the barrier is rough, as the potential's slope in the semiconductor's middle is followed in a straight line to the face", "every interface is clean and at 0 K; the search lets the outer 3 to 4 Å of each crystal mix, which for a reactive metal can take up most or all of the contact, as that may be only 11 Å thick", "the search is short and can miss the lowest arrangement, and the barriers have no image lowering or band bending", "the k-mesh is shifted to leave out the zone's centre, so states at a band's very edge aren't sampled; a negative barrier means that the Fermi level lies in the band, and its size is rough", "VASP supplied the band edges' small steps from the k-mesh to the true extrema, and the spin–orbit shift", "in choosing the cells, any more or less O than a stoichiometric face has was priced at whichever end of the semiconductor's range of chemical potentials favours it least", "the search could add or remove outer atoms, so the element that meets the contact needn't be the one that usually ends this face"], "electron_barrier_eV": 0.82, "hole_barrier_eV": 1.68, "hse06_band_gap_eV": 2.5, "interface_energy_J_per_m2": 0.66, "interface_energy_with_no_reservoir_J_per_m2": 0.66, "values_are": "means over the cells", "cells_without_a_result": 0, "barrier_standard_error_eV": 0.19, "barrier_standard_error_is": "from the 0.27 eV by which such a contact's cells usually scatter", "chemical_potentials_against_the_elements_eV": {"Zn": -1.64, "O": -1.64, "Cd": 0.0}, "cells": [{"contact_face": "(0001)", "contact_strains_percent": [-3.7, -3.7], "area_angstrom2": 63.6, "formula": "Cd52O63Zn63", "electron_barrier_eV": 0.82, "hole_barrier_eV": 1.67, "interface_energy_J_per_m2": 0.78, "rough_electron_barrier_at_the_opposite_face_eV": -0.48, "k_mesh": [4, 4, 1], "largest_force_eV_per_angstrom": 0.064, "relaxation_settled": true, "thickest_mixed_layer_angstrom": 0.0, "contact_atoms": 52, "contact_atoms_over_3.6_angstrom_from_the_semiconductors": 36, "structure_from_the_learned_potential": {"lattice_angstrom": [[6.478, 5.61, 0.0], [-8.097, 2.805, 0.0], [0.865, -0.874, 41.908]], "species": ["Cd", "Cd", "Cd", "Cd", "Cd", "Cd", "Cd", "Cd", "Cd", "Cd", "Cd", "Cd", "Cd", "Cd", "Cd", "Cd", "Cd", "Cd", "Zn", "O", "O", "O", "Zn", "Zn", "Zn", "O", "Zn", "Zn", "O", "O", "O", "Zn", "Zn", "Zn", "O", "Zn", "O", "O", "O", "O", "Zn", "O", "O", "Zn", "Zn", "Zn", "Zn", "Zn", "Zn", "Zn", "Zn", "Zn", "Zn", "O", "O", "O", "O", "O", "O", "O", "Zn", "Zn", "Zn", "Zn", "Zn", "Zn", "Zn", "O", "O", "O", "O", "O", "O", "O", "Zn", "Zn", "Zn", "Zn", "Zn", "Zn", "Zn", "O", "O", "O", "O", "O", "O", "O", "Zn", "Zn", "Zn", "Zn", "Zn", "Zn", "Zn", "O", "O", "O", "O", "O", "O", "O", "Zn", "Zn", "Zn", "Zn", "Zn", "Zn", "Zn", "O", "O", "O", "O", "O", "O", "O", "Zn", "Zn", "Zn", "Zn", "Zn", "Zn", "Zn", "O", "O", "O", "O", "O", "O", "O", "Zn", "Zn", "Zn", "Zn", "Zn", "Zn", "Zn", "O", "O", "O", "O", "O", "O", "O", "Cd", "Cd", "Cd", "Cd", "Cd", "Cd", "Cd", "Cd", "Cd", "Cd", "Cd", "Cd", "Cd", "Cd", "Cd", "Cd", "Cd", "Cd", "Cd", "Cd", "Cd", "Cd", "Cd", "Cd", "Cd", "Cd", "Cd", "Cd", "Cd", "Cd", "Cd", "Cd", "Cd", "Cd"], "cartesian_positions_angstrom": [[2.044, 5.437, -17.066], [0.57, 0.814, -16.956], [4.824, 4.573, -16.663], [-0.579, 6.415, -16.296], [2.634, 2.686, -16.323], [-2.221, 1.759, -16.654], [-2.742, 4.544, -16.607], [-0.046, 3.598, -16.06], [-4.904, 2.663, -15.975], [3.527, 5.878, -14.133], [-1.802, 7.778, -13.737], [1.481, 4.01, -13.39], [-3.933, 5.882, -13.624], [-0.741, 2.095, -13.437], [-1.251, 4.953, -13.332], [-3.385, 3.042, -13.183], [0.922, 6.802, -13.239], [-6.127, 4.007, -13.108], [-1.62, 2.85, -10.799], [1.608, 6.544, -10.091], [-6.472, 3.759, -10.092], [3.261, 3.731, -10.139], [-3.209, 5.605, -10.782], [0.015, 0.019, -10.72], [3.241, 5.616, -10.551], [-1.609, 0.964, -10.151], [1.607, 2.823, -10.766], [0.006, 5.598, -10.805], [-3.245, 3.75, -10.098], [-1.608, 6.564, -10.139], [-0.003, 3.748, -10.096], [-4.863, 2.803, -10.753], [-1.605, 0.954, -8.106], [-3.234, 3.743, -8.097], [3.248, 5.612, -7.551], [-0.0, 3.748, -8.099], [-4.852, 2.813, -7.507], [1.623, 2.817, -7.517], [0.002, 0.004, -7.53], [-0.007, 5.616, -7.509], [-1.614, 6.548, -8.122], [-3.229, 5.616, -7.522], [-1.616, 2.81, -7.512], [3.247, 3.726, -8.104], [1.605, 6.554, -8.073], [-6.47, 3.75, -8.084], [-4.856, 2.809, -5.505], [-3.234, 5.614, -5.519], [-1.618, 2.808, -5.511], [-0.003, 5.61, -5.509], [-0.001, 0.002, -5.523], [1.62, 2.81, -5.514], [3.243, 5.61, -5.533], [-6.48, 3.744, -4.922], [3.242, 3.744, -4.925], [-3.238, 3.746, -4.919], [-1.618, 6.552, -4.919], [-1.619, 0.936, -4.926], [0.002, 3.741, -4.917], [1.624, 6.544, -4.925], [-6.478, 3.74, -2.929], [3.239, 3.74, -2.929], [-3.239, 3.74, -2.929], [-1.619, 6.545, -2.929], [-1.619, 0.935, -2.929], [0.0, 3.74, -2.929], [1.619, 6.545, -2.929], [-4.858, 2.805, -2.296], [-3.239, 5.61, -2.296], [-1.619, 2.805, -2.296], [0.0, 5.61, -2.296], [0.0, 0.0, -2.296], [1.619, 2.805, -2.296], [3.239, 5.61, -2.296], [-4.858, 2.805, -0.316], [-3.239, 5.61, -0.316], [-1.619, 2.805, -0.316], [0.0, 5.61, -0.316], [0.0, 0.0, -0.316], [1.619, 2.805, -0.316], [3.239, 5.61, -0.316], [-6.478, 3.74, 0.316], [3.239, 3.74, 0.316], [-3.239, 3.74, 0.316], [-1.619, 6.545, 0.316], [-1.619, 0.935, 0.316], [0.0, 3.74, 0.316], [1.619, 6.545, 0.316], [-6.478, 3.74, 2.296], [3.239, 3.74, 2.296], [-3.239, 3.74, 2.296], [-1.619, 6.545, 2.296], [-1.619, 0.935, 2.296], [0.0, 3.74, 2.296], [1.619, 6.545, 2.296], [-4.858, 2.805, 2.929], [-3.239, 5.61, 2.929], [-1.619, 2.805, 2.929], [0.0, 5.61, 2.929], [0.0, 0.0, 2.929], [1.619, 2.805, 2.929], [3.239, 5.61, 2.929], [-4.86, 2.802, 4.906], [-3.241, 5.606, 4.904], [-1.621, 2.801, 4.904], [-0.003, 5.605, 4.906], [-0.002, -0.004, 4.905], [1.617, 2.801, 4.904], [3.237, 5.605, 4.906], [-6.48, 3.737, 5.536], [3.237, 3.735, 5.536], [-3.239, 3.737, 5.536], [-1.623, 6.542, 5.535], [-1.62, 0.933, 5.535], [-0.002, 3.735, 5.536], [1.618, 6.541, 5.531], [-3.236, 3.735, 7.511], [-1.627, 6.537, 7.512], [3.237, 3.728, 7.511], [-6.483, 3.734, 7.512], [-1.621, 0.934, 7.511], [-0.002, 3.727, 7.512], [1.616, 6.537, 7.508], [3.239, 5.601, 8.128], [-0.005, 5.6, 8.128], [-4.859, 2.802, 8.128], [1.618, 2.798, 8.15], [-3.242, 5.602, 8.151], [-1.624, 8.408, 8.142], [-1.622, 2.801, 8.156], [0.002, 5.597, 10.096], [3.235, 5.604, 10.097], [-4.861, 2.789, 10.096], [1.627, 2.794, 10.123], [-1.64, 8.399, 10.113], [-3.245, 5.597, 10.127], [-1.625, 2.801, 10.131], [1.615, 6.534, 10.7], [3.24, 3.736, 10.754], [0.0, 3.728, 10.757], [-6.486, 3.726, 10.736], [-1.619, 6.526, 10.737], [-1.626, 0.928, 10.75], [-3.252, 3.732, 10.766], [0.196, 3.788, 12.963], [-6.541, 3.514, 12.929], [3.286, 3.968, 12.985], [-1.481, 6.471, 12.966], [-1.774, 1.034, 12.99], [1.62, 6.513, 12.989], [-3.415, 3.632, 12.99], [-3.188, 5.707, 15.192], [0.013, 1.808, 15.195], [-0.477, 4.729, 15.751], [-5.339, 3.709, 15.688], [4.401, 5.641, 16.301], [1.674, 6.54, 16.4], [-2.655, 2.874, 16.082], [-1.053, 7.515, 16.44], [2.202, 3.704, 16.145], [-5.846, 1.939, 19.24], [-0.437, 0.113, 19.472], [-1.545, 5.652, 18.913], [-3.152, 1.016, 19.344], [3.876, 3.794, 18.884], [-3.669, 3.843, 19.5], [1.153, 4.697, 19.294], [1.706, 1.886, 18.609], [-1.0, 2.835, 18.6], [-5.354, 3.346, 22.07], [0.082, 1.548, 22.635], [-1.041, 7.077, 22.048], [-2.658, 2.406, 22.428], [4.351, 5.242, 22.004], [-3.216, 5.239, 22.583], [1.608, 6.15, 22.71], [2.197, 3.344, 21.843], [-0.54, 4.272, 21.822]]}, "structure_relaxed_in_r2scan": {"lattice_angstrom": [[6.478, 5.61, 0.0], [-8.097, 2.805, 0.0], [0.856, -0.743, 41.695]], "species": ["Cd", "Cd", "Cd", "Cd", "Cd", "Cd", "Cd", "Cd", "Cd", "Cd", "Cd", "Cd", "Cd", "Cd", "Cd", "Cd", "Cd", "Cd", "Zn", "O", "O", "O", "Zn", "Zn", "Zn", "O", "Zn", "Zn", "O", "O", "O", "Zn", "Zn", "Zn", "O", "Zn", "O", "O", "O", "O", "Zn", "O", "O", "Zn", "Zn", "Zn", "Zn", "Zn", "Zn", "Zn", "Zn", "Zn", "Zn", "O", "O", "O", "O", "O", "O", "O", "Zn", "Zn", "Zn", "Zn", "Zn", "Zn", "Zn", "O", "O", "O", "O", "O", "O", "O", "Zn", "Zn", "Zn", "Zn", "Zn", "Zn", "Zn", "O", "O", "O", "O", "O", "O", "O", "Zn", "Zn", "Zn", "Zn", "Zn", "Zn", "Zn", "O", "O", "O", "O", "O", "O", "O", "Zn", "Zn", "Zn", "Zn", "Zn", "Zn", "Zn", "O", "O", "O", "O", "O", "O", "O", "Zn", "Zn", "Zn", "Zn", "Zn", "Zn", "Zn", "O", "O", "O", "O", "O", "O", "O", "Zn", "Zn", "Zn", "Zn", "Zn", "Zn", "Zn", "O", "O", "O", "O", "O", "O", "O", "Cd", "Cd", "Cd", "Cd", "Cd", "Cd", "Cd", "Cd", "Cd", "Cd", "Cd", "Cd", "Cd", "Cd", "Cd", "Cd", "Cd", "Cd", "Cd", "Cd", "Cd", "Cd", "Cd", "Cd", "Cd", "Cd", "Cd", "Cd", "Cd", "Cd", "Cd", "Cd", "Cd", "Cd"], "cartesian_positions_angstrom": [[2.008, 5.455, -16.999], [0.572, 0.853, -16.847], [4.834, 4.617, -16.557], [-0.576, 6.459, -16.158], [2.615, 2.724, -16.219], [-2.217, 1.801, -16.62], [-2.744, 4.594, -16.52], [-0.049, 3.641, -16.006], [-4.9, 2.678, -16.011], [3.508, 5.874, -14.127], [-1.83, 7.79, -13.67], [1.479, 4.029, -13.264], [-3.948, 5.881, -13.647], [-0.75, 2.127, -13.498], [-1.278, 4.971, -13.313], [-3.404, 3.035, -13.295], [0.901, 6.818, -13.223], [-6.149, 4.019, -13.078], [-1.624, 2.817, -10.856], [1.628, 6.527, -10.086], [-6.458, 3.736, -10.092], [3.283, 3.708, -10.136], [-3.192, 5.6, -10.829], [0.038, 0.009, -10.782], [3.242, 5.587, -10.604], [-1.601, 0.934, -10.178], [1.62, 2.801, -10.768], [0.029, 5.587, -10.829], [-3.236, 3.738, -10.143], [-1.594, 6.553, -10.157], [-0.011, 3.728, -10.118], [-4.854, 2.776, -10.799], [-1.597, 0.941, -8.153], [-3.227, 3.733, -8.152], [3.26, 5.601, -7.543], [0.001, 3.74, -8.137], [-4.841, 2.807, -7.505], [1.627, 2.811, -7.517], [0.006, -0.006, -7.528], [-0.002, 5.606, -7.51], [-1.608, 6.541, -8.16], [-3.216, 5.599, -7.523], [-1.614, 2.796, -7.523], [3.259, 3.716, -8.126], [1.615, 6.545, -8.094], [-6.463, 3.739, -8.108], [-4.85, 2.806, -5.518], [-3.229, 5.607, -5.534], [-1.616, 2.802, -5.534], [0.0, 5.608, -5.523], [0.002, -0.003, -5.535], [1.623, 2.807, -5.526], [3.249, 5.606, -5.543], [-6.475, 3.739, -4.918], [3.247, 3.739, -4.92], [-3.23, 3.74, -4.913], [-1.616, 6.547, -4.913], [-1.615, 0.933, -4.918], [0.002, 3.737, -4.915], [1.628, 6.539, -4.921], [-6.478, 3.74, -2.929], [3.239, 3.74, -2.929], [-3.239, 3.74, -2.929], [-1.619, 6.545, -2.929], [-1.619, 0.935, -2.929], [0.0, 3.74, -2.929], [1.619, 6.545, -2.929], [-4.858, 2.805, -2.296], [-3.239, 5.61, -2.296], [-1.619, 2.805, -2.296], [0.0, 5.61, -2.296], [0.0, 0.0, -2.296], [1.619, 2.805, -2.296], [3.239, 5.61, -2.296], [-4.858, 2.805, -0.316], [-3.239, 5.61, -0.316], [-1.619, 2.805, -0.316], [0.0, 5.61, -0.316], [0.0, 0.0, -0.316], [1.619, 2.805, -0.316], [3.239, 5.61, -0.316], [-6.478, 3.74, 0.316], [3.239, 3.74, 0.316], [-3.239, 3.74, 0.316], [-1.619, 6.545, 0.316], [-1.619, 0.935, 0.316], [0.0, 3.74, 0.316], [1.619, 6.545, 0.316], [-6.478, 3.74, 2.296], [3.239, 3.74, 2.296], [-3.239, 3.74, 2.296], [-1.619, 6.545, 2.296], [-1.619, 0.935, 2.296], [0.0, 3.74, 2.296], [1.619, 6.545, 2.296], [-4.858, 2.805, 2.929], [-3.239, 5.61, 2.929], [-1.619, 2.805, 2.929], [0.0, 5.61, 2.929], [0.0, 0.0, 2.929], [1.619, 2.805, 2.929], [3.239, 5.61, 2.929], [-4.859, 2.803, 4.916], [-3.24, 5.609, 4.913], [-1.62, 2.803, 4.913], [-0.001, 5.607, 4.918], [-0.001, -0.001, 4.915], [1.618, 2.803, 4.91], [3.238, 5.608, 4.916], [-6.478, 3.741, 5.53], [3.236, 3.736, 5.53], [-3.238, 3.739, 5.528], [-1.622, 6.543, 5.529], [-1.62, 0.935, 5.531], [0.001, 3.735, 5.531], [1.619, 6.543, 5.53], [-3.236, 3.74, 7.513], [-1.627, 6.539, 7.516], [3.232, 3.73, 7.513], [-6.478, 3.745, 7.515], [-1.621, 0.936, 7.517], [0.003, 3.726, 7.517], [1.619, 6.541, 7.519], [3.242, 5.598, 8.123], [-0.005, 5.599, 8.111], [-4.858, 2.808, 8.118], [1.62, 2.802, 8.164], [-3.247, 5.606, 8.14], [-1.618, 8.413, 8.123], [-1.622, 2.805, 8.141], [0.007, 5.596, 10.093], [3.241, 5.602, 10.106], [-4.856, 2.799, 10.1], [1.624, 2.807, 10.157], [-1.625, 8.409, 10.103], [-3.253, 5.603, 10.127], [-1.62, 2.815, 10.128], [1.62, 6.539, 10.659], [3.244, 3.737, 10.794], [-0.0, 3.736, 10.762], [-6.478, 3.733, 10.749], [-1.62, 6.534, 10.693], [-1.614, 0.935, 10.713], [-3.25, 3.741, 10.75], [0.112, 3.888, 13.017], [-6.589, 3.412, 12.934], [3.332, 4.063, 13.014], [-1.513, 6.418, 12.928], [-1.716, 1.035, 12.961], [1.612, 6.527, 12.97], [-3.313, 3.582, 12.995], [-3.071, 5.617, 15.224], [0.012, 1.808, 15.185], [-0.465, 4.634, 16.213], [-5.281, 3.624, 15.602], [4.429, 5.601, 16.17], [1.727, 6.523, 16.558], [-2.623, 2.828, 16.225], [-1.037, 7.484, 16.491], [2.26, 3.697, 15.952], [-5.926, 1.952, 19.216], [-0.502, 0.121, 19.411], [-1.64, 5.67, 19.258], [-3.231, 1.004, 19.402], [3.822, 3.818, 18.741], [-3.807, 3.847, 19.232], [1.101, 4.688, 19.089], [1.584, 1.863, 18.299], [-1.083, 2.856, 18.886], [-5.296, 3.382, 21.889], [0.126, 1.547, 22.382], [-1.017, 7.105, 22.046], [-2.64, 2.454, 22.472], [4.39, 5.268, 22.046], [-3.203, 5.258, 22.594], [1.649, 6.162, 22.37], [2.24, 3.368, 21.65], [-0.493, 4.298, 21.872]]}}, {"contact_face": "(0001)", "contact_strains_percent": [-5.4, -5.4], "area_angstrom2": 27.3, "formula": "Cd23O27Zn27", "electron_barrier_eV": 0.82, "hole_barrier_eV": 1.68, "interface_energy_J_per_m2": 0.54, "rough_electron_barrier_at_the_opposite_face_eV": -0.66, "k_mesh": [6, 6, 1], "largest_force_eV_per_angstrom": 0.037, "relaxation_settled": true, "thickest_mixed_layer_angstrom": 0.0, "contact_atoms": 23, "contact_atoms_over_3.6_angstrom_from_the_semiconductors": 17, "structure_from_the_learned_potential": {"lattice_angstrom": [[4.858, 2.805, 0.0], [-4.858, 2.805, 0.0], [-3.393, -0.598, 42.53]], "species": ["Cd", "Cd", "Cd", "Cd", "Cd", "Cd", "Cd", "Cd", "Zn", "Zn", "O", "Zn", "O", "O", "Zn", "Zn", "Zn", "O", "O", "O", "Zn", "Zn", "Zn", "O", "O", "O", "Zn", "Zn", "Zn", "O", "O", "O", "Zn", "Zn", "Zn", "O", "O", "O", "Zn", "Zn", "Zn", "O", "O", "O", "Zn", "Zn", "Zn", "O", "O", "O", "Zn", "Zn", "Zn", "O", "O", "O", "Zn", "Zn", "Zn", "O", "O", "O", "Cd", "Cd", "Cd", "Cd", "Cd", "Cd", "Cd", "Cd", "Cd", "Cd", "Cd", "Cd", "Cd", "Cd", "Cd"], "cartesian_positions_angstrom": [[-0.186, 2.004, -17.232], [-2.619, 3.42, -17.41], [2.223, 3.371, -16.244], [-0.166, 4.842, -16.25], [-1.549, 2.782, -14.404], [0.901, 1.364, -13.257], [0.896, 4.167, -13.361], [3.33, 2.772, -13.353], [-0.001, 5.599, -10.852], [1.639, 2.83, -10.85], [1.601, 0.958, -10.135], [-1.611, 2.812, -10.474], [0.029, 3.754, -10.103], [3.253, 3.727, -10.103], [1.6, 0.954, -8.106], [0.024, 3.756, -8.088], [3.243, 3.723, -8.088], [-1.62, 2.814, -7.559], [1.624, 2.808, -7.503], [0.007, 0.007, -7.503], [-1.62, 2.808, -5.54], [0.003, 0.003, -5.502], [1.621, 2.807, -5.502], [1.627, 0.936, -4.922], [-1.617, 0.946, -4.924], [-0.005, 3.739, -4.924], [1.619, 0.935, -2.929], [-1.619, 0.935, -2.929], [0.0, 3.74, -2.929], [-1.619, 2.805, -2.296], [0.0, 0.0, -2.296], [1.619, 2.805, -2.296], [-1.619, 2.805, -0.316], [0.0, 0.0, -0.316], [1.619, 2.805, -0.316], [1.619, 0.935, 0.316], [-1.619, 0.935, 0.316], [0.0, 3.74, 0.316], [1.619, 0.935, 2.296], [-1.619, 0.935, 2.296], [0.0, 3.74, 2.296], [-1.619, 2.805, 2.929], [0.0, 0.0, 2.929], [1.619, 2.805, 2.929], [-1.623, 2.802, 4.906], [-0.001, -0.003, 4.906], [1.617, 2.8, 4.906], [1.617, 0.932, 5.538], [-1.622, 0.932, 5.532], [-0.002, 3.736, 5.531], [3.235, 3.733, 7.506], [-0.003, 3.731, 7.506], [-3.241, 3.733, 7.515], [-1.62, 2.797, 8.14], [-4.863, 2.797, 8.136], [1.616, 2.8, 8.14], [-0.024, 5.591, 10.106], [-1.607, 2.782, 10.113], [1.616, 2.813, 10.112], [-3.245, 3.73, 10.71], [-0.007, 3.727, 10.755], [3.236, 3.732, 10.755], [-3.233, 3.681, 12.873], [3.19, 3.63, 13.036], [0.074, 3.858, 13.014], [0.374, 1.83, 15.296], [-2.034, 3.232, 15.462], [2.84, 3.251, 16.526], [0.38, 4.597, 16.52], [3.724, 2.646, 19.583], [1.29, 4.056, 19.571], [1.289, 1.266, 18.479], [-1.141, 2.656, 18.869], [0.155, 2.114, 23.076], [-2.287, 3.497, 23.103], [2.584, 3.517, 22.164], [0.154, 4.914, 22.223]]}, "structure_relaxed_in_r2scan": {"lattice_angstrom": [[4.858, 2.805, 0.0], [-4.858, 2.805, 0.0], [-3.375, -0.591, 42.475]], "species": ["Cd", "Cd", "Cd", "Cd", "Cd", "Cd", "Cd", "Cd", "Zn", "Zn", "O", "Zn", "O", "O", "Zn", "Zn", "Zn", "O", "O", "O", "Zn", "Zn", "Zn", "O", "O", "O", "Zn", "Zn", "Zn", "O", "O", "O", "Zn", "Zn", "Zn", "O", "O", "O", "Zn", "Zn", "Zn", "O", "O", "O", "Zn", "Zn", "Zn", "O", "O", "O", "Zn", "Zn", "Zn", "O", "O", "O", "Zn", "Zn", "Zn", "O", "O", "O", "Cd", "Cd", "Cd", "Cd", "Cd", "Cd", "Cd", "Cd", "Cd", "Cd", "Cd", "Cd", "Cd", "Cd", "Cd"], "cartesian_positions_angstrom": [[-0.189, 1.997, -17.2], [-2.626, 3.412, -17.343], [2.241, 3.392, -16.205], [-0.181, 4.809, -16.224], [-1.532, 2.773, -14.254], [0.908, 1.361, -13.303], [0.913, 4.163, -13.349], [3.341, 2.759, -13.346], [-0.007, 5.599, -10.89], [1.64, 2.834, -10.892], [1.593, 0.961, -10.153], [-1.617, 2.816, -10.491], [0.028, 3.752, -10.12], [3.253, 3.73, -10.116], [1.594, 0.958, -8.14], [0.026, 3.76, -8.12], [3.242, 3.721, -8.117], [-1.623, 2.816, -7.561], [1.622, 2.808, -7.502], [0.006, 0.008, -7.502], [-1.62, 2.81, -5.555], [0.002, 0.004, -5.512], [1.621, 2.807, -5.512], [1.627, 0.935, -4.914], [-1.618, 0.946, -4.918], [-0.006, 3.739, -4.917], [1.619, 0.935, -2.929], [-1.619, 0.935, -2.929], [0.0, 3.74, -2.929], [-1.619, 2.805, -2.296], [0.0, 0.0, -2.296], [1.619, 2.805, -2.296], [-1.619, 2.805, -0.316], [0.0, 0.0, -0.316], [1.619, 2.805, -0.316], [1.619, 0.935, 0.316], [-1.619, 0.935, 0.316], [0.0, 3.74, 0.316], [1.619, 0.935, 2.296], [-1.619, 0.935, 2.296], [0.0, 3.74, 2.296], [-1.619, 2.805, 2.929], [0.0, 0.0, 2.929], [1.619, 2.805, 2.929], [-1.625, 2.804, 4.913], [-0.003, -0.001, 4.913], [1.615, 2.803, 4.913], [1.615, 0.934, 5.532], [-1.624, 0.934, 5.528], [-0.004, 3.739, 5.528], [3.231, 3.738, 7.513], [-0.008, 3.738, 7.513], [-3.246, 3.738, 7.52], [-1.626, 2.802, 8.129], [-4.867, 2.803, 8.13], [1.611, 2.805, 8.131], [-0.028, 5.601, 10.114], [-1.616, 2.793, 10.115], [1.61, 2.822, 10.117], [-3.251, 3.74, 10.704], [-0.014, 3.737, 10.74], [3.229, 3.741, 10.743], [-3.229, 3.691, 12.89], [3.182, 3.664, 13.031], [0.054, 3.843, 13.013], [0.324, 1.826, 15.308], [-2.068, 3.242, 15.517], [2.805, 3.26, 16.537], [0.339, 4.599, 16.53], [3.77, 2.644, 19.579], [1.335, 4.047, 19.558], [1.33, 1.254, 18.43], [-1.099, 2.648, 18.844], [0.175, 2.091, 23.078], [-2.262, 3.481, 23.068], [2.603, 3.492, 22.182], [0.176, 4.891, 22.223]]}}], "run_times": ["structure search with the learned potential PET-MAD, 2 runs (77 to 178 atoms): 363 to 841 s each on 16 vCPUs (AMD EPYC, Intel Xeon).", "r²SCAN relaxation in our DFT code, 2 runs (77 to 178 atoms): 113 to 238 s each on 16 vCPUs (AMD EPYC).", "r²SCAN single point in our DFT code (178 atoms): 950 s on 16 vCPUs (AMD EPYC).", "r²SCAN single point in our DFT code (77 atoms): 113 s on 16 vCPUs (AMD EPYC)."]}